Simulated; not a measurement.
{"formula": "NdAl2Ge2", "space_group": "P-3m1", "property": "Bader charges", "method": {"name": "r²SCAN, with Bader's analysis of the density", "program": "our DFT code", "known_error": "In our tests on ten compounds of lanthanides with 4f in the core, our DFT code's charge on the lanthanide was 0.03 to 0.08 e higher than VASP's, and no other element's differed by more."}, "notes": ["A Bader charge is not an oxidation state: in a salt it's usually smaller, and in an alloy it also counts how the atoms share the space.", "Our own script averages the atoms' charges, and gives any maximum of the density on a bond between two like atoms of a non-metal or metalloid to those atoms.", "Electrons between the atoms, as in an electride, count as an atom's unless the density has a maximum there.", "The remaining notes are on the crystal's structure and ground state.", "Nd is calculated as trivalent, with its 4f electrons held in the core, so their moment and levels are left out. Its PAW file is pslibrary's, regenerated with an added f projector that was set by agreement with VASP."], "structure": {"cell": {"a": 4.267, "c": 6.892}, "sites": [["Nd", "1a", 0, 0, 0], ["Al", "2d", "1/3", "2/3", 0.3605], ["Ge", "2d", "1/3", "2/3", 0.7314]], "relaxed_in": "r²SCAN", "starting_structure": "a measured one from the Crystallography Open Database"}, "values": {"mean_charges_e": {"Nd": 1.47, "Al": 1.7, "Ge": -2.43}, "mean_basin_volumes_Å3": {"Nd": 21.4, "Al": 9.5, "Ge": 34.1}}, "ground_state": {"method": "r²SCAN", "program": "our DFT code", "energy_above_hull_meV_per_atom": 0, "magnetic_order_without_4f_moments": "none"}, "run_times": {"this_property": ["Our DFT code, r²SCAN single point with Bader charges (5 atoms, 972 k-points): 12 s on 4 vCPUs (AMD EPYC)."]}}